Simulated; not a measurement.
{"formula": "CdGaPS", "space_group": "R3m", "property": "point defect", "of": {"defect": "P vacancy"}, "method": {"name": "r²SCAN supercell at one k-point, searched from several starting structures in PBEsol, corrected for its size, and set against HSE06's band edges", "program": "VASP 6.6.1, with our DFT code for the band edges and the permittivity, and pydefect 0.10.1 for the correction", "known_error": "Seven anion vacancies' levels were 0.6 eV from measured ones on average; formation energies were 0.5 eV off for Schottky and Frenkel pairs, nearly all in halides, and a like calculation of neutral oxygen vacancies was 0.8 eV off."}, "notes": ["Charges from +3 to −3 were calculated, in a supercell of 48 atoms whose images lie 10.6 Å apart. There, at one mean-value k-point, away from Γ, VASP relaxed 19 defect structures with PBEsol, and then, with r²SCAN, the best at each charge that the defect held. A relaxation stops, often at its first step in the second functional, once it is predicted to gain under 4 meV more in the first or 8 meV in the second, and that gain is counted. One that runs out of steps may have up to 50 meV left. The size correction (after Kumagai and Oba) uses a static permittivity of 10.5 to 10.6 by axis.", "The remaining notes are on the crystal's structure and ground state.", "The gap in r²SCAN is typically 20 to 30% too narrow, by our tests."], "caution": "Some of these results are doubtful; see the notes after them.", "values": {"host_band_gap_eV": 2.13, "stable_charges": [3, 1, 0, -1, -2], "further_charges_may_be_stable": true, "transition_levels": [{"charges": "+3/+1", "above_valence_band_eV": 0.55, "below_conduction_band_eV": 1.58}, {"charges": "+1/0", "above_valence_band_eV": 1.23, "below_conduction_band_eV": 0.9}, {"charges": "0/-1", "above_valence_band_eV": 1.4, "below_conduction_band_eV": 0.73}, {"charges": "-1/-2", "above_valence_band_eV": 1.86, "below_conduction_band_eV": 0.27}], "formation_energy_with_fermi_level_at_valence_band_top_eV": {"+3": 0.2, "+2": 1.05, "+1": 1.29, "0": 2.52, "-1": 3.91, "-2": 5.77, "-3": 8.51}, "formation_energy_with_fermi_level_in_mid_gap_eV": 2.36, "growth_for_these_energies": {"favours_the_defect": "most", "chemical_potentials_from_elements_at_0_K_eV": {"P": -1.05}, "in_equilibrium_with": ["the phases into which the crystal would decompose, in its place", "elemental Ga", "solid GaP from the Materials Project"]}, "opposite_growth": {"chemical_potentials_from_elements_at_0_K_eV": {"P": 0.0}, "in_equilibrium_with": ["the phases into which the crystal would decompose, in its place", "elemental P"], "adds_to_formation_energy_eV": 1.05}, "unpaired_electrons": {"+3": 0, "+1": 0, "0": 1, "-1": 0, "-2": 1}, "capture_of_a_carrier": {"charge_before": 0, "captures": "hole", "zero_phonon_line_eV": 1.23, "relaxation_energy_eV": 0.59, "mean_phonon_energy_meV": 17, "huang_rhys_factor": null, "classical_barrier_to_nonradiative_capture_eV": 0.17, "emission_peak_if_radiative_eV": 0.63, "emission_width_at_300_K_eV": 0.42}}, "structure": {"cell": {"a": 3.949, "c": 19.997}, "sites": [["Cd", "3a", 0, 0, 0], ["Ga", "3a", 0, 0, 0.4949], ["P", "3a", 0, 0, 0.1261], ["S", "3a", 0, 0, 0.6112]], "relaxed_in": "r²SCAN", "starting_structure": "a calculated one, made by putting other elements into a structure from the Materials Project or the Crystallography Open Database and relaxing it with the learned potential PET-OMat"}, "ground_state": {"method": "r²SCAN", "program": "our DFT code", "energy_above_hull_meV_per_atom": 39, "magnetic_order": "none"}, "notes_on_the_results": {"notes": ["Aligned by the mean electrostatic potential, HSE06's valence-band top lies 0.29 eV below r²SCAN's, and its conduction-band bottom 0.17 eV above r²SCAN's, whose gap is 1.67 eV with the supercell's settings. Unless it is said below, a deep level stays put while those edges move, so its depth changes by that edge's shift.", "The level (+3/+1) takes more than one electron at once (negative U), and there the charge +2 lies 0.30 eV higher.", "At a charge of +3, its 3 nearest Ga (at first 2.39 Å away) move about 0.6 Å outwards, and its nearest Cd (at first 2.52 Å away) moves about 0.8 Å outwards. At a charge of +1, its 3 nearest Ga (at first 2.39 Å away) move by up to 0.5 Å outwards and 0.2 Å inwards, and its nearest Cd (at first 2.52 Å away) moves about 0.7 Å inwards. At a charge of 0, with one unpaired electron and 51% of the atoms' spin on two Ga, one Cd atom nearby moves 1.1 Å towards the site, and then has 3 S at 2.79 to 3.00 Å and 2 Ga at 2.92 Å. At a charge of −1, one Cd atom nearby moves 1.2 Å towards the site, and then has 2 Ga at 2.72 Å and 3 S at 2.92 to 3.08 Å. At a charge of −2, with one unpaired electron and 30% of the atoms' spin on one Ga, one Cd atom nearby moves 1.8 Å towards the site, and then has 3 Ga at 2.60 to 2.73 Å.", "At a charge of −3 it or the atoms near it can rearrange, but the best such structure that was found misses being stable by 0.61 eV where it comes nearest: its 3 nearest Ga (at first 2.39 Å away) move about 0.5 Å inwards, and its nearest Cd (at first 2.52 Å away) moves about 0.6 Å inwards.", "These energies put the crystal 39 meV per atom above its competing phases of other formulas, so it is taken as level with them, which narrows the chemical potentials' range or fixes them.", "At a charge of 0 the defect can capture a hole from the valence-band top, which frees 1.23 eV. The atoms then move, by 12.7 amu^½ Å in mass-weighted distance, and give 0.59 eV to phonons, so the emission peaks at 0.63 eV. Of that relaxation, 0.06 eV is the correction for the cell's size, mostly for the ions' polarisation beyond it. The motion and its forces are only those within the cell. By the forces that set off that motion, the phonons' mean energy is 17 meV, and so the Huang–Rhys factor is 34. That makes the band 0.24 eV wide at half its height in the cold, and 0.42 eV at 300 K. The two states' parabolas cross 0.17 eV up, which is the classical barrier to capture without light. Any error in HSE06's gap passes into these energies. Stiff modes rule the phonons' mean energy, and far softer ones the atoms' motion, so that Huang–Rhys factor can't be trusted. In our tests in GaN, this method's emission peaks were 0.15 to 0.9 eV too low.", "That near the conduction-band bottom, and at so high a charge, (−1/−2) may not lie in the gap at all, given the error of the correction for the cell's size.", "With the Fermi level at the valence-band top, S on P's site and a distant vacancy of S together cost 1.3 eV less, so there this vacancy may turn into such a pair.", "The size correction reaches 1.8 eV, so the energy at a charge of −3 is less sure. The charge 0 is stable by only 0.08 eV, which is within this method's error, so it may not be stable at all. Only the nearest neighbours are listed, so longer bonds may be left out."]}, "run_times": {"this_property": ["Our DFT code, r²SCAN single point (4 atoms, 108 k-points): 5 s on 4 vCPUs (AMD EPYC).", "Our DFT code, HSE06 single point (4 atoms, 108 k-points): 11 s on 16 vCPUs (AMD EPYC).", "Our DFT code, r²SCAN single point with band energies (4 atoms, 256 k-points, bands at 4 k-points): 8 s on 4 vCPUs (AMD EPYC).", "Our DFT code, r²SCAN DFPT Γ-point phonons, permittivity and Born charges with their ground state (4 atoms, 196 k-points, 784-point k-mesh for the density and further k-points of its own for the field's response): 95 s on 4 vCPUs (AMD EPYC).", "pydefect, finite-size charge corrections, 24 runs: 2 to 4 s each on 4 vCPUs (AMD EPYC), summing to 58 s.", "Its runs, timed or not, include those on the perfect crystal, and any on an element, but not those behind its hull of competing phases."]}}